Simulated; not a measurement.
{"formula": "Sr6Rh2NI3", "space_group": "C2/m", "property": "orbital make-up of the electronic states", "method": {"name": "r²SCAN+rVV10, with Löwdin's projections of the states", "program": "our DFT code", "known_error": "In our tests on 61 crystals, our DFT code and VASP agreed within 0.05 eV on a centre and 1 point on a share nine times in ten, but another choice of orbitals often changes a share by 10 to 60% of itself, and typically moves a centre by 0.1 eV, or by 0.3 for an early metal's d and 0.7 for a metal's p."}, "notes": ["Our DFT code projects the states on free atoms' orbitals, made orthogonal by Löwdin's method, and our own script averages over energy, so counts and shares are approximate.", "A shell's centre is the mean energy of the middle 80% of its filled states, over all its element's atoms, and its marks are the means around their 10% and 90% points. Its count includes its share of the bonds, so a formally empty shell has one too.", "What a shell has below the lowest energy that is counted, as in the 2s bands of N, O and F, is left out, so its count can be short.", "Energies are from the valence-band top, and states are counted down to −12 eV. A shell may have gaps between its marks, so its centre is a mean and needn't be a level. Weight in a distant band can pull a mark far out, and the centre too.", "The shares of the highest filled and the lowest empty state are means over any states that are degenerate with them. Those within 0.3 eV can differ, since a flatter band nearby can outweigh that state.", "The rest of the states lies in shells that aren't named, such as most elements' outer s, or in no orbital, as between the atoms. At the lowest empty state it is so large that the named shells are a poor description. Most metals' empty p shells aren't projected on, so their neighbours' counts and shares take in part of that weight.", "The empty d shell of Sr is projected on for the shares, and not for the counts.", "The d shell of Sr is wide enough to take in part of the neighbours' states, so its weight in the filled states can be too high.", "These states are calculated without spin–orbit coupling, which would split I 5p."], "caution": "The crystal's structure or ground state is in some doubt; see the notes after the results.", "values": {"filled_shells": {"Rh 4d": {"electrons_per_atom": 9.2, "centre_eV": -0.73, "lower_mark_eV": -1.2, "upper_mark_eV": -0.5}, "N 2p": {"electrons_per_atom": 4.8, "centre_eV": -1.24, "lower_mark_eV": -1.5, "upper_mark_eV": -0.7}, "I 5p": {"electrons_per_atom": 5.7, "centre_eV": -4.02, "lower_mark_eV": -4.8, "upper_mark_eV": -3.0}}, "shares_within_0.3_eV_of_the_valence_band_top_percent": {"Sr 4d": 43, "Rh 4d": 16, "N 2p": 2, "I 5p": 1, "the rest": 37}, "shares_within_0.3_eV_of_the_conduction_band_bottom_percent": {"Sr 4d": 54, "N 2p": 7, "Rh 4d": 3, "I 5p": 3, "the rest": 33}, "shares_of_the_highest_filled_state_percent": {"Sr 4d": 58, "Rh 4d": 5, "the rest": 37}, "shares_of_the_lowest_empty_state_percent": {"Sr 4d": 47, "N 2p": 4, "I 5p": 3, "Rh 4d": 2, "the rest": 44}}, "structure": {"cell": {"a": 7.346, "b": 12.702, "c": 8.208, "beta": 107.31}, "sites": [["Sr", "4i", 0.2438, 0, 0.8135], ["Sr", "8j", 0.2146, 0.153, 0.1843], ["Rh", "4g", 0, 0.3339, 0], ["N", "2a", 0, 0, 0], ["I", "2d", 0, 0.5, 0.5], ["I", "4h", 0, 0.1705, 0.5]], "relaxed_in": "r²SCAN+rVV10", "starting_structure": "a calculated one from the Alexandria database"}, "ground_state": {"method": "r²SCAN+rVV10", "program": "our DFT code", "energy_above_hull_meV_per_atom": 47, "magnetic_order": "none"}, "notes_on_the_results": {"notes": ["The remaining notes are on the crystal's structure and ground state.", "In our tests on compounds of Rh, Ir, Pd, Pt or Au with oxygen or a halogen, so narrow a gap in r²SCAN+rVV10 was typically 45 to 65% narrower than HSE06's, which may itself be too wide."]}, "run_times": {"this_property": ["Our DFT code, r²SCAN+rVV10 single point with density of states, 2 runs (12 atoms, 100 k-points, 567-point k-mesh for the density of states): 64 to 81 s each on 16 vCPUs (Intel Xeon).", "Of these, the runs added for the analysis of the shells (methods run: r²SCAN+rVV10) used 17 vCPU-minutes.", "Of these, the runs added for the analysis of the band edges (methods run: r²SCAN+rVV10) used 22 vCPU-minutes.", "A calculation may also rest on runs that weren't added for it."]}}